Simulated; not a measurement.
{"formula": "ScCo2RhC", "space_group": "P4/mmm", "property": "magnetic ordering temperature, exchange couplings and magnons", "method": {"name": "r²SCAN linear response, with a classical Monte Carlo", "program": "The DFT code and UppASD 6.0.2"}, "notes": ["The spins are turned slightly, with all the electrons free to relax, and the energy is mapped on E = −Σ J e·e over pairs of unit vectors, so a positive J favours parallel spins.", "The model leaves out anisotropy, which can hold a collinear order against a small gain.", "The Curie–Weiss temperature is much rougher than an ordering temperature, and can have the wrong sign where couplings compete.", "A coupling's neighbours are the number of such pairs that an atom of its first site has, on average.", "The remaining notes are on the crystal's structure and ground state.", "r²SCAN puts the magnetic metals Cr, Fe and Co too low in energy beside many of their compounds, so one that has been made can seem unstable, most of all where that element is among its competing phases.", "r²SCAN can give a metal moments that are too large, or that the real one lacks, and can choose the wrong order."], "caution": "Some of these results are doubtful; see the notes after them.", "values": {"neel_temperature_K": null, "mean_field_temperature_K": null, "curie_weiss_temperature_K": 338, "model_keeps_the_order": false, "magnon_bandwidth_meV": null, "mean_spins_with_what_they_induce_μB": {"Co": 1.1}, "chief_couplings": [{"pair": "Co–Co", "distance_Å": 2.7, "neighbours": 4, "spins": "opposed", "J_meV": 10.8}, {"pair": "Co–Co", "distance_Å": 3.82, "neighbours": 2, "spins": "parallel", "J_meV": -2.0}, {"pair": "Co–Co", "distance_Å": 3.82, "neighbours": 2, "spins": "parallel", "J_meV": 1.5}, {"pair": "Co–Co", "distance_Å": 4.13, "neighbours": 2, "spins": "parallel", "J_meV": 9.6}, {"pair": "Co–Co", "distance_Å": 4.93, "neighbours": 8, "spins": "opposed", "J_meV": -6.8}, {"pair": "Co–Co", "distance_Å": 5.62, "neighbours": 4, "spins": "parallel", "J_meV": 14.9}, {"pair": "Co–Co", "distance_Å": 5.62, "neighbours": 4, "spins": "parallel", "J_meV": 0.9}, {"pair": "Co–Co", "distance_Å": 7.32, "neighbours": 16, "spins": "opposed", "J_meV": 1.2}, {"pair": "Co–Co", "distance_Å": 7.65, "neighbours": 2, "spins": "parallel", "J_meV": 2.0}, {"pair": "Co–Co", "distance_Å": 7.65, "neighbours": 2, "spins": "parallel", "J_meV": 0.9}]}, "structure": {"cell": {"a": 3.823, "c": 4.125}, "sites": [["Sc", "1a", 0, 0, 0], ["Co", "2e", 0, 0.5, 0.5], ["Rh", "1c", 0.5, 0.5, 0], ["C", "1d", 0.5, 0.5, 0.5]], "relaxed_in": "r²SCAN", "starting_structure": "a calculated one from the Alexandria database"}, "ground_state": {"method": "r²SCAN", "program": "dft", "energy_above_hull_meV_per_atom": 150, "magnetic_order": "antiferromagnetic"}, "notes_on_the_results": {"notes": ["With all its spins parallel, the crystal lies 39 meV per spin above this order in r²SCAN, which is far more than in the model. So its spins don't follow the model, and none of these values can be relied on.", "In this calculation it is a metal.", "All of one atom's couplings add up to: Co +72.8 meV. In such a sum each counts as positive where it favours this order. The model fades them out between 12 and 24 Å, and each sum is of the faded ones, though the chief couplings are given whole. In the model, parallel spins lie 7.3 meV per spin below this order, with the structure held.", "Cooled in UppASD, the model ends in a spiral or canted state, 15 meV per spin below this order. That gain is 29.6% of the cooled state's energy. In that state the Co–Co pairs at 4.93 Å that are opposed in this order have a mean cosine of 0.00, and the Co–Co pairs at 5.62 Å that are parallel in this order have a mean cosine of +0.02.", "In a classical Monte Carlo (UppASD) the cooled state orders at 302 K, against 402 K in mean field. Since that state isn't the collinear order that was calculated, neither of its temperatures is given as a value. Couplings from small turns may not hold so far from the calculated order, so they suggest only that turning some spins would lower it. Moments this small change their size as they turn, which the model leaves out, so the temperatures may be wrong by a factor of two or more.", "The response is on a k-mesh of 1,458 points, with a smearing of 0.1 eV.", "A metal's distant couplings converge slowly. In our test on 142 metals of up to 16 atoms, by the force theorem, a k-mesh 1.5 times as fine, with the couplings faded out by 36 Å, changed the mean-field temperature by a median 1%. It changed those stiffnesses and magnon speeds that we would give as values by a median 3%, and one in ten by over 14%, and it reversed the order's stability against small turns in 9 of the metals."]}, "run_times": {"this_property": ["r²SCAN single point (5 atoms, 250 k-points, spin-polarised, light settings): 5 s on 4 vCPUs (AMD EPYC).", "r²SCAN single point with exchange couplings (5 atoms, 1,458 k-points, spin-polarised): 8.8 min on 4 vCPUs (Intel Xeon).", "UppASD, classical Heisenberg Monte Carlo temperature scan with the model's ground state (2 spins and 1,930 couplings per cell, supercells of some thousands of spins): 8.5 min on 4 vCPUs (AMD EPYC).", "Together these used 69 vCPU-minutes."]}}